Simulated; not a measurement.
{"molecule": "MoF2", "what": "The cross section and rate for the ionisation of molybdenum difluoride by electrons, with its polarisability, in the gas", "formula": "F2Mo", "about": "Each species is calculated as one molecule in vacuum, in its lowest form found. Molecules are chosen to fill series, and some have never been made.", "series": ["The ions of MF2, in the gas", "The ions of MoFX, in the gas", "The ions of MoX2, in the gas", "The ions of MoOₙF2, in the gas", "The ions of Mo(NtBu)ₙF2, in the gas", "The ions of MoCpₙF2, in the gas", "The ions of MoCp₂₋ₙFₙ, in the gas", "The ions of MoHₙF2, in the gas", "The ions of MoH₂₋ₙFₙ, in the gas", "The ions of MoMe₂₋ₙFₙ, in the gas", "The ions of MoFₙ, in the gas", "The ions of MoF2Clₙ, in the gas", "The ions of MoF₂₋ₙClₙ, in the gas", "The ions of MoF₂₋ₙ(NH2)ₙ, in the gas", "The ions of MoF₂₋ₙ(OH)ₙ, in the gas"], "method": {"structure": "The lowest form found of the neutral, a quintet, from starts that the learned potential OrbMol-v2 proposed. It was relaxed in ωB97X-D3(BJ), in PySCF.", "cross_section": "The binary-encounter-Bethe (BEB) model of Kim and Rudd (Phys. Rev. A 50, 3954), a formula with no fitted constant, on the binding and kinetic energies of Hartree–Fock orbitals from PySCF 2.15.1. Those are in def2-TZVP. The level with the largest share (99%) of the orbital that ωB97X-D3(BJ)'s ion lacks is moved to ωB97M-V's vertical ionisation energy, as is any that lies above that, and the others keep Hartree–Fock's energies, which are often too deep. The rates depend strongly on those levels, so they're rougher than the peak. It's the total over all the ions that a collision gives, but leaves out excitation followed by autoionisation. Orbitals of like energies are listed together. Atoms beyond Ne have that basis uncontracted, and SBKJC core potentials, after Huo and Kim (Chem. Phys. Lett. 319, 576). Ionisation from those cores is left out.", "on_G₀W₀'s_levels": "The same sum, on ωB97X-D3(BJ)'s orbitals in that basis, with their binding energies from PySCF's G₀W₀ (density-fitted, by analytic continuation), and with no level moved. Each estimates a band of the photoelectron spectrum, without spin–orbit coupling, though beyond about 20 eV a real band often breaks up into satellites. Levels that DFT puts deeper than 40 eV only keep DFT's energies, and are marked so. A level's make-up is Löwdin's, in the free atoms' orbitals. Each spin has levels of its own, which only roughly stand for the ion's multiplets.", "dipole_and_polarisability": "ωB97M-V without its VV10 term, in PySCF, with all electrons in x2c-TZVPPall and diffuse functions. The polarisability is the electronic part alone, from the dipole in small static fields."}, "checks_against_measurements": ["On 1 measured peak cross section of a transition metal's compound, BEB on Hartree–Fock's levels is off by 0.30 Å² (2.0%), but that is too few to judge. BEB on G₀W₀'s levels is off by 9.7%.", "The rates, and the cross sections away from the peak, aren't checked.", "On 23 measured first photoelectron bands of transition metals' compounds (mostly closed shells), G₀W₀ is off by a mean of 0.25 eV (2.6%) and at most 0.7 eV, which passes the limit of 5% that was set beforehand. Their deeper levels aren't checked.", "On 16 measured polarisabilities (of hydrides, halides, three metallocenes and OsO4), ωB97M-V is off by a mean of 0.31 Å³ (3.6%), which passes the limit of 6% that was set beforehand, as do its trends. It had no case like this one, so this counts as unchecked."], "vertical_ionisation_energy_eV": {"ωB97M-V": 8.83, "PBE0-D3(BJ)": 8.97, "r²SCAN-D4": 9.04, "B2GP-PLYP-D3(BJ)": 8.9, "CCSD(T)": 8.99}, "Hartree–Fock_orbitals_[binding_eV,kinetic_eV,electrons]": [[9.6, 35.5, 1, "moved to the ionisation energy"], [11.2, 72.2, 1], [12.2, 58.0, 2], [16.3, 80.8, 6], [17.0, 80.0, 3], [17.7, 80.4, 1], [17.9, 74.7, 2], [40.6, 106.2, 3], [41.2, 105.3, 1], [47.2, 51.5, 1], [48.6, 51.8, 1], [49.8, 51.7, 1], [54.9, 49.9, 3], [80.4, 33.1, 1], [85.4, 32.5, 1], [714.0, 1013.4, 4]], "BEB_cross_section_Å²": {"10 eV": 0.098, "12 eV": 0.29, "15 eV": 0.754, "20 eV": 1.81, "30 eV": 3.71, "50 eV": 5.45, "70 eV": 6.14, "100 eV": 6.38, "200 eV": 5.64, "500 eV": 3.63, "1000 eV": 2.29}, "its_peak": {"eV": 100, "Å²": 6.38}, "BEB_rate_coefficient_for_Maxwellian_electrons_m³_per_s": {"kT = 2 eV": {"value": 1.6e-16, "with_the_methods'_highest_and_lowest_ionisation_energies": [1.4e-16, 1.6e-16]}, "kT = 3 eV": {"value": 1.1e-15, "with_the_methods'_highest_and_lowest_ionisation_energies": [1.1e-15, 1.1e-15]}, "kT = 5 eV": {"value": 7e-15, "with_the_methods'_highest_and_lowest_ionisation_energies": [6.8e-15, 7e-15]}, "kT = 10 eV": {"value": 3.8e-14, "with_the_methods'_highest_and_lowest_ionisation_energies": [3.7e-14, 3.8e-14]}}, "on_G₀W₀'s_levels": {"G₀W₀_levels_[binding_eV,kinetic_eV,electrons,make-up]": [[9.0, 35.0, 1, "43% Mo 5s, 42% Mo 4d"], [9.1, 71.8, 1, "75% Mo 4d, 22% F 2p"], [10.2, 56.7, 2, "92% Mo 4d"], [14.3, 83.4, 4, "97% F 2p"], [14.7, 79.5, 3, "91% F 2p"], [15.3, 78.0, 3, "81% F 2p"], [15.7, 80.3, 1, "85% F 2p"], [16.1, 78.2, 1, "79% F 2p"], [35.2, 108.3, 3, "92% F 2s"], [35.7, 106.8, 1, "90% F 2s"], [43.8, 51.0, 1, "100% Mo 4p", "DFT's"], [45.2, 50.5, 2, "96% Mo 4p", "DFT's"], [47.6, 50.1, 3, "98% Mo 4p", "DFT's"], [72.1, 33.2, 1, "99% Mo 4s", "DFT's"], [74.5, 33.0, 1, "99% Mo 4s", "DFT's"], [672.9, 1012.9, 4, "100% F 1s", "DFT's"]], "BEB_cross_section_Å²": {"10 eV": 0.128, "12 eV": 0.548, "15 eV": 1.2, "20 eV": 2.79, "30 eV": 4.96, "50 eV": 6.89, "70 eV": 7.6, "100 eV": 7.76, "200 eV": 6.72, "500 eV": 4.26, "1000 eV": 2.67}, "its_peak": {"eV": 92, "Å²": 7.78}, "BEB_rate_coefficient_for_Maxwellian_electrons_m³_per_s": {"kT = 2 eV": 2.6e-16, "kT = 3 eV": 1.8e-15, "kT = 5 eV": 1.1e-14, "kT = 10 eV": 5.2e-14}, "agreement": "Its first level, at 8.97 eV, is 1% above ωB97M-V's vertical ionisation energy without its spin–orbit shift. Its peak is 22% above that on Hartree–Fock's levels, and its rate at kT = 3 eV is 60% above theirs."}, "in_ωB97M-V": {"dipole_moment_D": 2.16, "mean_polarisability_Å³": 6.54}, "atoms_in_ωB97X-D3(BJ)_Å": "Mo 0.000 0.000 0.000; F -1.760 -0.251 0.607; F 1.142 -0.981 -1.123", "run_times": ["ωB97X-D3(BJ) relaxations of a neutral species, with its vibrations, and its single points in four functionals and with spin–orbit coupling, and its ions at that structure, its Hartree–Fock orbitals and its dipole in small fields, in PySCF (3 atoms): 253 s on 4 vCPUs (AMD EPYC).", "ωB97X-D3(BJ) single points of a neutral and its cation, with the neutral's Hartree–Fock orbitals and G0W0 levels, in PySCF (3 atoms): 22 s on 4 vCPUs (Intel Xeon)."]}